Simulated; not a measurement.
{"material": "amorphous SiO₂/largely crystalline HfO₂ with an oxide layer of 50% B and 50% Lu", "family": "dipole layers between amorphous silica and largely crystalline hafnia", "design": {"dopant": "B", "codopant": "Lu", "share": 50}, "added_cations_1e14_per_cm2": {"B": 3.63, "Lu": 3.63}, "method": "Learned potentials made this structure. NEP89 quenched the two films, and PET-MAD relaxed them, and then, with every mass set to 25 u, melted the middle of the stack at 5000 K, held it at 3200 K for 4.5 ps, cooled it to 1400 K in 9 ps and then to 100 K, and relaxed it. r²SCAN at 500 eV (PAW, Γ point, dipole correction) then relaxed it for up to 12 steps, towards 0.12 eV/Å. Atoms tagged 0 stayed where the potentials put them, and those tagged 2 moved as one body. The undoped stacks' and crystalline oxides' values were calculated beforehand in the DFT code, with the same PAW files. A threshold shift is the vacuum step of a blank, which is the same stack with a layer of HfO₂, less this stack's.", "check_against_measurements": "This method missed its check: for six elements, differences between mean shifts were 0.32 V off, where 0.25 was allowed and predicting no change gives 0.44. That supports a large change's direction, and not its size. The other quantities are unchecked. No measured shift was compared for B. No measured shift was compared for Lu.", "limits": "There is no silicon channel, gate metal or fixed charge, and the layer was put at the interface by hand. The potentials have no explicit long-range electrostatics. PET-MAD's energies favour large dipoles more than r²SCAN's do, so it probably exaggerates differences between layers. The slab's free faces can set its gap. The melt's height is fixed by an assumed volume for each oxide, which the added thickness mostly repeats.", "note": "This is one small glass. Its step scatters from glass to glass by 0.6 to 1.2 V, depending on the layer, so only the mean of many is a prediction. A state's shares are as the DFT code divides it among the atoms, and another division would give other shares.", "zero_of_the_shifts": "The blank only adds HfO₂ to HfO₂, which should shift nothing, yet its vacuum step lies 0.26 ± 0.05 V from that of the stack with no layer, for an unknown cause. So the zero of these shifts is unsure by about that much, and those from the blank were mostly more negative than the measured ones. This layer's mean shift is negative from the blank and positive from the stack with no layer, so the calculation doesn't show which way it moves a threshold.", "threshold_shift_of_all_cells_V": {"mean": -0.141, "standard_error": 0.079, "cells": 125, "mean_from_the_stack_with_no_layer": 0.133}, "r2SCAN": {"vacuum_step_hafnia_less_silica_eV": -1.811, "slab_gap_eV": 4.043, "highest_filled_state_shares": {"O": 0.89, "Si": 0.0, "Hf": 0.02, "B": 0.0, "Lu": 0.08}, "lowest_empty_state_shares": {"O": 0.39, "Si": 0.0, "Hf": 0.6, "B": 0.0, "Lu": 0.0}, "threshold_shift_V": 0.522, "largest_force_left_eV_per_angstrom": 0.108, "dopants": {"B": {"effective_coordination_number": 3.23, "oxygen_bond_angstrom": 1.404, "share_of_its_oxygens_on_Si": 0.08, "share_of_its_oxygens_on_Hf": 0.85}, "Lu": {"effective_coordination_number": 5.85, "oxygen_bond_angstrom": 2.23, "share_of_its_oxygens_on_Si": 0.06, "share_of_its_oxygens_on_Hf": 0.81}}, "Si_O_Si_bridges": 45, "oxygens_on_one_Si": 6, "O_O_bonds": 0}, "structure_from_the_learned_potentials": {"cell_angstrom": [10.5, 10.5, 29.0], "elements": "O O O Si O Si Si Si Si O O O Si O O Si O O Si O Si O O Si O Si O Si O Si O O O O O Si O O Si O Si O O O O O O Si O O O O O O O Si O Si Si Si Si O Si O O O O O Si O O O O Hf O Hf Hf O O O O O O O O O Hf Hf O O O Hf O Hf O O O O Hf O Hf O O O Hf O Hf Hf O O O O Hf Hf Hf O Hf Hf O Hf O O O Hf Hf Hf O O O Hf O Hf O O O O O O O O Hf O O O O B O O Lu Lu O Lu O O O O B O B O O Lu B O", "tags": "10100111100101111100001100001000111111010101001000010001111010110101010022122122122221112121112222212211211121221221111211112212122111212111122211111111111111111111", "positions_angstrom": [[2.756, 5.297, 10.502], [8.64, 5.703, 7.76], [2.197, 9.814, 9.363], [5.654, 4.928, 6.951], [6.681, 10.021, 9.06], [6.081, 0.989, 9.363], [0.42, 4.651, 13.183], [2.468, 6.446, 11.64], [1.603, 4.813, 9.449], [6.353, 4.644, 8.397], [8.553, 8.902, 7.642], [1.023, 3.195, 12.614], [1.719, 0.686, 8.741], [9.692, 1.995, 11.264], [7.229, 6.004, 11.771], [8.548, 0.921, 10.908], [4.81, 0.943, 10.386], [0.336, 0.802, 14.198], [2.967, 1.622, 6.172], [2.766, 3.223, 5.861], [8.082, 9.222, 9.14], [2.188, 3.916, 8.23], [7.997, 7.928, 10.124], [0.656, 2.607, 11.081], [8.873, 7.211, 5.613], [7.969, 4.474, 8.607], [9.904, 9.843, 5.601], [2.728, 4.519, 6.815], [9.456, 4.808, 12.511], [0.227, 0.651, 6.142], [0.451, 7.987, 6.983], [4.494, 1.259, 5.679], [7.15, 3.495, 12.34], [9.092, 10.275, 9.883], [8.353, 4.404, 10.138], [2.784, 8.358, 9.58], [1.473, 1.621, 10.075], [6.201, 8.308, 12.022], [8.563, 2.838, 6.219], [3.128, 1.562, 12.501], [8.208, 5.837, 6.19], [7.306, 1.694, 10.174], [2.876, 1.287, 7.766], [5.675, 1.378, 12.89], [8.455, 3.114, 7.833], [5.592, 3.574, 6.085], [1.423, 5.856, 12.711], [9.53, 8.482, 6.429], [0.432, 0.506, 7.758], [6.58, 5.996, 6.142], [1.726, 0.815, 5.48], [1.876, 7.694, 10.768], [4.114, 5.325, 7.076], [0.811, 6.047, 8.769], [7.326, 1.817, 5.804], [7.578, 7.565, 11.659], [4.188, 9.746, 12.423], [4.432, 0.829, 11.986], [4.628, 8.34, 11.744], [1.43, 6.865, 7.517], [6.429, 2.672, 13.526], [1.761, 5.754, 6.366], [8.071, 4.642, 11.71], [0.514, 3.98, 10.25], [8.563, 4.352, 5.534], [3.816, 7.047, 12.346], [5.712, 1.647, 7.918], [4.306, 8.373, 10.142], [5.797, 2.002, 6.347], [8.683, 7.933, 12.77], [2.737, 7.598, 8.147], [9.898, 2.016, 5.838], [8.215, 2.991, 21.707], [9.689, 9.99, 23.091], [3.987, 9.703, 18.057], [9.691, 2.99, 23.091], [1.852, 8.24, 21.988], [6.445, 8.258, 19.804], [0.485, 4.738, 23.459], [2.965, 6.49, 21.703], [9.544, 1.118, 19.105], [5.686, 6.492, 21.51], [8.544, 1.241, 23.52], [3.292, 4.74, 23.518], [8.213, 6.493, 21.707], [4.101, 5.265, 16.649], [5.33, 2.858, 19.383], [5.679, 10.077, 19.292], [0.484, 8.241, 23.462], [1.433, 1.589, 16.712], [5.684, 9.99, 21.51], [10.166, 6.134, 16.165], [7.547, 2.122, 14.558], [10.474, 6.627, 19.46], [0.438, 2.989, 21.503], [5.733, 1.24, 23.466], [2.967, 2.99, 21.703], [8.544, 8.242, 23.52], [4.438, 2.989, 23.093], [6.872, 1.284, 19.766], [7.102, 1.242, 21.995], [3.291, 1.241, 23.517], [4.311, 1.129, 19.63], [0.653, 7.836, 16.09], [7.103, 4.741, 21.993], [1.25, 6.272, 17.903], [5.702, 6.419, 19.283], [0.057, 9.858, 19.514], [0.436, 9.989, 21.504], [6.013, 6.519, 17.311], [0.436, 6.491, 21.504], [8.545, 4.743, 23.519], [4.644, 3.271, 16.149], [7.1, 8.242, 21.997], [1.854, 4.739, 21.988], [1.556, 1.356, 19.763], [2.87, 4.976, 18.46], [2.79, 0.928, 18.205], [3.742, 6.834, 18.776], [4.436, 9.99, 23.094], [1.439, 8.198, 19.887], [1.282, 9.91, 17.947], [1.603, 4.587, 19.939], [7.927, 1.493, 17.776], [1.853, 1.241, 21.987], [9.689, 6.491, 23.091], [2.504, 3.336, 15.6], [5.733, 4.74, 23.464], [6.179, 2.802, 17.521], [4.436, 6.489, 23.094], [5.688, 2.99, 21.509], [8.872, 0.682, 14.17], [9.413, 8.31, 19.259], [8.751, 3.375, 18.298], [3.291, 8.24, 23.516], [6.511, 10.432, 17.501], [0.484, 1.241, 23.459], [9.05, 5.793, 17.928], [1.096, 3.722, 17.591], [4.236, 7.621, 16.139], [0.069, 3.02, 19.369], [2.964, 9.991, 21.704], [8.213, 9.991, 21.707], [5.732, 8.24, 23.469], [3.568, 2.958, 18.091], [4.816, 6.499, 16.662], [8.193, 0.293, 12.342], [9.562, 4.765, 19.939], [2.453, 8.071, 17.487], [4.733, 9.772, 16.011], [4.553, 4.684, 19.661], [0.433, 9.951, 15.934], [2.619, 9.885, 15.532], [7.185, 4.886, 19.541], [0.261, 4.788, 14.79], [9.066, 0.774, 16.349], [8.817, 7.993, 14.142], [4.248, 1.335, 15.917], [8.529, 4.719, 18.872], [8.828, 6.896, 14.939], [5.401, 3.582, 14.38], [2.395, 1.391, 14.432], [1.638, 2.942, 16.59], [8.992, 9.238, 14.716]]}, "structure_after_r2SCAN": {"cell_angstrom": [10.5, 10.5, 29.0], "elements": "O O O Si O Si Si Si Si O O O Si O O Si O O Si O Si O O Si O Si O Si O Si O O O O O Si O O Si O Si O O O O O O Si O O O O O O O Si O Si Si Si Si O Si O O O O O Si O O O O Hf O Hf Hf O O O O O O O O O Hf Hf O O O Hf O Hf O O O O Hf O Hf O O O Hf O Hf Hf O O O O Hf Hf Hf O Hf Hf O Hf O O O Hf Hf Hf O O O Hf O Hf O O O O O O O O Hf O O O O B O O Lu Lu O Lu O O O O B O B O O Lu B O", "tags": "10100111100101111100001100001000111111010101001000010001111010110101010022122122122221112121112222212211211121221221111211112212122111212111122211111111111111111111", "positions_angstrom": [[2.738, 5.281, 10.498], [8.64, 5.703, 7.76], [2.214, 9.819, 9.368], [5.654, 4.928, 6.951], [6.681, 10.021, 9.06], [6.089, 0.987, 9.338], [0.402, 4.62, 13.118], [2.451, 6.433, 11.626], [1.588, 4.802, 9.439], [6.353, 4.644, 8.397], [8.553, 8.902, 7.642], [1.019, 3.172, 12.569], [1.719, 0.686, 8.741], [9.665, 1.966, 11.286], [7.166, 5.956, 11.718], [8.523, 0.915, 10.856], [4.814, 0.899, 10.338], [0.247, 0.718, 13.955], [2.967, 1.622, 6.172], [2.766, 3.223, 5.861], [8.082, 9.222, 9.14], [2.188, 3.916, 8.23], [7.932, 7.893, 10.054], [0.622, 2.591, 11.048], [8.873, 7.211, 5.613], [7.969, 4.474, 8.607], [9.904, 9.843, 5.601], [2.728, 4.519, 6.815], [9.444, 4.805, 12.454], [0.227, 0.651, 6.142], [0.451, 7.987, 6.983], [4.494, 1.259, 5.679], [7.167, 3.44, 12.269], [9.106, 10.261, 9.867], [8.381, 4.39, 10.12], [2.783, 8.357, 9.574], [1.436, 1.606, 10.058], [6.189, 8.257, 12.04], [8.563, 2.838, 6.219], [3.106, 1.542, 12.341], [8.208, 5.837, 6.19], [7.316, 1.718, 10.11], [2.876, 1.287, 7.766], [5.651, 1.345, 12.832], [8.455, 3.114, 7.833], [5.592, 3.574, 6.085], [1.4, 5.842, 12.69], [9.53, 8.482, 6.429], [0.432, 0.506, 7.758], [6.58, 5.996, 6.142], [1.726, 0.815, 5.48], [1.875, 7.694, 10.763], [4.114, 5.325, 7.076], [0.811, 6.047, 8.769], [7.326, 1.817, 5.804], [7.541, 7.509, 11.579], [4.2, 9.724, 12.422], [4.428, 0.797, 11.918], [4.621, 8.31, 11.732], [1.43, 6.865, 7.517], [6.407, 2.645, 13.438], [1.761, 5.754, 6.366], [8.057, 4.623, 11.671], [0.487, 3.961, 10.216], [8.563, 4.352, 5.534], [3.802, 7.026, 12.336], [5.712, 1.647, 7.918], [4.308, 8.359, 10.136], [5.797, 2.002, 6.347], [8.719, 7.876, 12.602], [2.737, 7.598, 8.147], [9.898, 2.016, 5.838], [8.123, 2.866, 21.414], [9.597, 9.865, 22.798], [3.917, 9.579, 17.742], [9.599, 2.865, 22.799], [1.76, 8.115, 21.695], [6.354, 8.14, 19.508], [0.393, 4.613, 23.166], [2.873, 6.365, 21.411], [9.441, 1.003, 18.853], [5.594, 6.367, 21.217], [8.452, 1.116, 23.227], [3.2, 4.615, 23.225], [8.121, 6.368, 21.415], [3.967, 5.174, 16.381], [5.22, 2.748, 19.12], [5.597, 9.957, 18.972], [0.392, 8.116, 23.169], [1.333, 1.498, 16.451], [5.592, 9.865, 21.218], [10.04, 6.064, 15.988], [7.495, 2.093, 14.502], [10.372, 6.517, 19.203], [0.346, 2.864, 21.211], [5.641, 1.115, 23.174], [2.875, 2.865, 21.41], [8.452, 8.117, 23.227], [4.346, 2.864, 22.801], [6.779, 1.165, 19.473], [7.01, 1.116, 21.702], [3.199, 1.116, 23.224], [4.224, 0.994, 19.326], [0.567, 7.733, 15.835], [7.011, 4.616, 21.701], [1.137, 6.167, 17.65], [5.614, 6.302, 18.989], [-0.022, 9.756, 19.226], [0.344, 9.864, 21.212], [5.917, 6.374, 17.018], [0.344, 6.366, 21.212], [8.453, 4.618, 23.226], [4.54, 3.188, 15.934], [7.008, 8.116, 21.704], [1.762, 4.613, 21.695], [1.473, 1.233, 19.476], [2.771, 4.879, 18.196], [2.724, 0.813, 17.896], [3.664, 6.734, 18.493], [4.344, 9.865, 22.802], [1.346, 8.079, 19.601], [1.222, 9.799, 17.672], [1.509, 4.474, 19.664], [7.832, 1.411, 17.508], [1.761, 1.116, 21.695], [9.597, 6.366, 22.798], [2.406, 3.256, 15.363], [5.641, 4.614, 23.171], [6.072, 2.72, 17.269], [4.344, 6.364, 22.801], [5.596, 2.864, 21.217], [8.8, 0.64, 14.024], [9.331, 8.212, 18.971], [8.658, 3.273, 18.022], [3.199, 8.115, 23.223], [6.429, 10.343, 17.195], [0.392, 1.116, 23.166], [8.917, 5.701, 17.709], [0.988, 3.62, 17.343], [4.151, 7.514, 15.844], [-0.028, 2.898, 19.094], [2.872, 9.865, 21.411], [8.121, 9.866, 21.414], [5.64, 8.115, 23.176], [3.463, 2.865, 17.854], [4.717, 6.386, 16.373], [8.059, 0.241, 12.234], [9.468, 4.638, 19.685], [2.369, 7.96, 17.195], [4.631, 9.668, 15.662], [4.46, 4.583, 19.386], [0.35, 9.833, 15.671], [2.524, 9.776, 15.265], [7.087, 4.752, 19.287], [0.195, 4.698, 14.716], [9.036, 0.654, 16.16], [8.768, 7.93, 13.976], [4.108, 1.242, 15.742], [8.43, 4.602, 18.63], [8.709, 6.826, 14.758], [5.342, 3.573, 14.21], [2.283, 1.317, 14.221], [1.527, 2.856, 16.337], [8.914, 9.172, 14.549]]}, "run_times": ["melt and quench of 2 cells with the learned potential PET-MAD, 64 runs (164 atoms): 3,859 to 5,714 s each on 4 vCPUs (AMD EPYC, Intel Xeon).", "r²SCAN relaxation, 127 runs (164 atoms): 118 to 786 s each on 16 vCPUs (AMD EPYC, Intel Xeon).", "HSE06 single point, 4 runs (164 atoms): 453 to 815 s each on 16 vCPUs (AMD EPYC, Intel Xeon)."]}